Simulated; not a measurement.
{"formula": "Sc3Rh2", "space_group": "P4/mmm", "property": "relaxed structure and formation energy", "method": {"name": "r²SCAN", "program": "dft", "known_error": "On alloys and other crystals with few anions or none in our tests, it missed measured formation enthalpies by 0.05 eV per atom and volumes by 1.5% on average. Its competing phases and elements may have used any of our builds. Put on one zero, their energies agreed within 0.13 meV per atom in nine of ten, but about one magnetic run in fifty ended in another state."}, "notes": ["A learned potential took the relaxation's first steps, and DFT finished it. No distortion of lower symmetry was looked for, except any that an order of spins or orbitals brings, so the crystal may be unstable against one.", "The hull is built from a list of measured and predicted phases of these elements, in the same method. Most of those were relaxed by a learned potential and then loosely by DFT, which in a few left the potential's cell as it was.", "In our tests the cohesive energies of 22 transition metals missed by 0.4 eV per atom on average, and a compound carries its elements' errors in proportion.", "The states at the Fermi level are averaged over about 0.1 eV.", "A label such as Sc1 counts that element's sites, in the structure's order.", "The formation energy is relative to hcp Sc (ferromagnetic in r²SCAN, unlike the real metal; the moments lower that metal by about 40 meV per Sc atom) and fcc Rh.", "Our list of phases has no other structure of this formula, so none was compared.", "r²SCAN can give a metal moments that are too large, or that the real one lacks, and can choose the wrong order."], "caution": "Some of these results are doubtful; see the notes after them.", "structure": {"cell": {"a": 3.222, "c": 17.566}, "sites": [["Sc", "1a", 0, 0, 0], ["Sc", "1d", 0.5, 0.5, 0.5], ["Sc", "2g", 0, 0, 0.1829], ["Sc", "2g", 0, 0, 0.3644], ["Rh", "2h", 0.5, 0.5, 0.0915], ["Rh", "2h", 0.5, 0.5, 0.2755]], "relaxed_in": "r²SCAN", "before_relaxation": {"source": "a calculated one from the Alexandria database", "space_group": "P4/mmm", "cell": {"a": 3.237, "c": 17.586}, "sites": [["Sc", "1a", 0, 0, 0], ["Sc", "1d", 0.5, 0.5, 0.5], ["Sc", "2g", 0, 0, 0.1839], ["Sc", "2g", 0, 0, 0.3657], ["Rh", "2h", 0.5, 0.5, 0.0922], ["Rh", "2h", 0.5, 0.5, 0.2769]]}}, "values": {"formation_energy_eV_per_atom": -0.84, "energy_above_hull_meV_per_atom": 32, "cohesive_energy_eV_per_atom": 5.43, "band_gap_eV": 0.0, "states_at_fermi_level_per_eV_per_atom": 0.47, "unenhanced_sommerfeld_coefficient_mJ_per_K2_per_mol_of_atoms": 1.11, "density_g_per_cm3": 6.21, "volume_Å3_per_atom": 18.23, "magnetic_order": "ferromagnetic", "kind_of_order_is_decided_in_this_method": false, "net_moment_μB_per_formula_unit": 1.08, "dimensions_of_bonding": 3, "is_polar": false, "nearest_neighbours_Å": {"Sc–Rh": 2.76, "Sc–Sc": 3.19}, "neighbours": {"Sc1": "8 Rh at 2.79 Å and 6 Sc (2 at 3.21 and 4 at 3.22 Å)", "Sc2": "12 Sc (4 at 3.22 and 8 at 3.30 Å) [cuboctahedron]", "Sc3": "8 Rh (4 at 2.79 and 4 at 2.80 Å) and 6 Sc (1 at 3.19, 1 at 3.21 and 4 at 3.22 Å)", "Sc4": "4 Rh at 2.76 Å and 9 Sc (1 at 3.19, 4 at 3.22 and 4 at 3.30 Å)", "Rh1": "8 Sc at 2.79 Å and 6 Rh (5 at 3.22 and 1 at 3.23 Å)", "Rh2": "8 Sc (4 at 2.76 and 4 at 2.80 Å) and 5 Rh (4 at 3.22 and 1 at 3.23 Å)"}, "lowest_mixture_of_other_formulas": [{"formula": "ScRh", "space_group": "Pm-3m", "share_of_atoms": 0.571, "formation_energy_eV_per_atom": -1.075, "structure_is_from": "the Materials Project"}, {"formula": "Sc11Rh4", "space_group": "Fm-3m", "share_of_atoms": 0.429, "formation_energy_eV_per_atom": -0.601, "structure_is_by_analogy": true}], "energy_above_that_mixture_meV_per_atom": 32}, "notes_on_the_results": {"notes": ["The relaxed crystal is itself among the listed phases, one from Alexandria.", "The magnetic order is undecided, since the lowest states are too close to rank with confidence."]}, "run_times": {"relaxation_and_ground_state": ["The learned potential PET-MAD, first guess at the structure, which DFT may not use (10 atoms): 13 s on 4 vCPUs (AMD EPYC).", "r²SCAN single point, 5 runs (10 atoms): from 8 s (196 k-points, light settings) to 23 s (200 k-points, spin-polarised, light settings) on 4 vCPUs (AMD EPYC), summing to 74 s.", "r²SCAN single point, 8 runs (spin-polarised): from 14 s (20 atoms, 128 k-points, light settings) to 1.9 min (40 atoms, 132 k-points) on 16 vCPUs (AMD EPYC), summing to 6.1 min.", "r²SCAN relaxation, 2 runs (spin-polarised): 19 s (10 atoms, 256 k-points, 5 steps) and 5.6 min (40 atoms, 72 k-points, 9 steps) on 16 vCPUs (AMD EPYC).", "r²SCAN single point, 2 runs (20 atoms, spin-polarised, light settings): 24 s (98 k-points) and 28 s (128 k-points) on 16 vCPUs (AMD EPYC).", "r²SCAN single point with band energies (10 atoms, 484 k-points, bands at 145 k-points, spin-polarised): 23 s on 16 vCPUs (AMD EPYC).", "Together these used 3.6 vCPU-hours."]}}